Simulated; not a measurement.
{"formula": "CeO2", "space_group": "Fm-3m", "property": "point defect", "of": {"defect": "interstitial O"}, "method": {"name": "HSE06 supercell at one k-point, with the atoms relaxed from where r²SCAN left them after a search in PBEsol, and corrected for its size, with r²SCAN's changes of energy in a larger supercell of 117 atoms", "program": "VASP 6.6.1, with our DFT code for the band gap and the permittivities, and pydefect 0.10.1 for the correction", "known_error": "This sort of defect wasn't checked systematically, but donors' levels deeper than 0.1 eV were 0.3 eV from measured ones on average, and anion vacancies' 0.5 eV; those tests had no larger supercell and no relaxation in the hybrid."}, "notes": ["VASP then relaxed the perfect cell and eight of the defect's structures in HSE06, on the same lattice. The perfect cell's atoms hardly moved. The valence-band top is the perfect cell's highest level, moved by r²SCAN's step from its k-point to the true top, and the gap of 3.5 eV is HSE06's by our DFT code.", "Each charge's spin was chosen in PBEsol, at a k-point that splits degenerate levels, so a higher one may be the true one. Only the nearest neighbours are listed, so longer bonds may be left out.", "The remaining notes are on the crystal's structure and ground state.", "The gap in r²SCAN is typically 20 to 30% too narrow, by our tests."], "caution": "Some of these results are doubtful; see the notes after them.", "values": {"host_band_gap_eV": 3.51, "stable_charges": [3, 2, 0, -2], "transition_levels": [{"charges": "+3/+2", "above_valence_band_eV": 0.41, "below_conduction_band_eV": 3.1}, {"charges": "+2/0", "above_valence_band_eV": 1.3, "below_conduction_band_eV": 2.21}, {"charges": "0/-2", "above_valence_band_eV": 2.54, "below_conduction_band_eV": 0.97}]}, "structure": {"cell": {"a": 5.438}, "sites": [["Ce", "4a", 0, 0, 0], ["O", "8c", 0.25, 0.25, 0.25]], "relaxed_in": "r²SCAN", "starting_structure": "a measured one from the Crystallography Open Database"}, "ground_state": {"method": "r²SCAN", "program": "our DFT code", "energy_above_hull_meV_per_atom": 0, "magnetic_order": "none"}, "notes_on_the_results": {"notes": ["Charges from +4 to −2 were calculated, in a supercell of 60 atoms whose images lie 10.2 Å apart. There, at one mean-value k-point, away from Γ, VASP relaxed 21 defect structures with PBEsol, and then, with r²SCAN, the best at each charge that the defect held. A relaxation stops, often at its first step in the second functional, once it is predicted to gain under 4 meV more in the first or 8 meV in the second, and that gain is counted. One that runs out of steps may have up to 50 meV left. The size correction (after Kumagai and Oba) uses a static permittivity of 29.", "With r²SCAN, VASP also relaxed the states that are stable or nearly so in a larger supercell, of 117 atoms whose images lie 12.8 Å apart, and corrected them likewise. That changed their energies by −0.06 eV at +3, +0.04 eV at +2, 0.00 eV at +1, −0.01 eV at 0, +0.02 eV at −1 and +0.06 eV at −2. HSE06 wasn't run in that cell, and its energies at those charges are given the same changes.", "As the Fermi level rises through the gap, the defect's charge goes from +3 to +2, then 0, then −2. (+3/+2) lies 0.41 eV above the valence-band top and 3.10 eV below the conduction-band bottom. (+2/0) lies 1.30 eV above the valence-band top and 2.21 eV below the conduction-band bottom. It takes more than one electron at once (negative U), and there the charge +1 lies 0.28 eV higher. (0/−2) lies 2.54 eV above the valence-band top and 0.97 eV below the conduction-band bottom. It takes more than one electron at once (negative U), and there the charge −1 lies 0.37 eV higher.", "Counting from the valence-band top, the study from r²SCAN's energies, in the same gap, has (+2/0) at 1.04 eV; (0/−2) at 2.17 eV.", "At a charge of −2, it has 8 O at 2.50 Å and 6 Ce at 2.59 to 2.62 Å. At a charge of 0, it has 1 O at 1.43 Å. At a charge of +2, it has 2 O at 1.43 Å. At a charge of +3, with one unpaired electron and 88% of the atoms' spin on two O, it has 2 O at 1.43 Å.", "The defect's own relaxation in HSE06 gained 0.13 eV at +4, 0.49 eV at +3, 0.10 eV at +2, 0.06 eV at +1, 0.04 eV at 0, 0.05 eV at −1 and 0.03 eV at −2.", "The following capture's numbers are only for information, and aren't settled, since one of its two states isn't counted as stable. At a charge of +2 the defect can capture an electron from the conduction-band bottom, which frees 1.93 eV. Its luminescence isn't settled, since the run at a charge of +1 with the atoms held didn't finish. This capture is at the level (+2/+1), 1.58 eV above the valence-band top and 1.93 eV below the conduction-band bottom. That isn't among the levels above, since the state at a charge of +1 misses being stable by 0.28 eV where it comes nearest. In that state, with one unpaired electron and 78% of the atoms' spin on two O, it has 1 O at 1.39 Å.", "Much of the conduction-band bottom lies on Ce, whose 4f levels r²SCAN misplaces, so the defect's levels are less sure than usual.", "HSE06 often makes so wide a gap too narrow, by a few tenths of an eV or, in the widest, by over 2 eV, so levels may lie further from one edge or both than is given, and one just inside the true gap may be missed."]}, "run_times": {"this_property": ["Our DFT code, r²SCAN single point (3 atoms, 6×6×6 k-mesh): 2 s on 4 vCPUs (AMD EPYC).", "Our DFT code, HSE06 single point with band energies (3 atoms, 6×6×6 k-mesh, bands at 4 k-points): 15 s on 16 vCPUs (AMD EPYC).", "Our DFT code, r²SCAN single point with band energies (3 atoms, 432 k-points, bands at 4 k-points): 3 s on 4 vCPUs (AMD EPYC).", "Our DFT code, r²SCAN DFPT Γ-point phonons, permittivity and Born charges with their ground state (3 atoms, 7×7×7 k-mesh, 8×8×8 k-mesh for the field's response in a reduced basis, 12×12×12 k-mesh for the sum of the electric susceptibility): 41 s on 4 vCPUs (AMD EPYC).", "pydefect, finite-size charge corrections, 40 runs: 2 to 3 s each on 4 vCPUs, summing to 87 s.", "Its runs, timed or not, include those on the perfect crystal, and the semilocal search for the defect's structures."]}}